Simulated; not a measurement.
{"property": "adsorption energy", "adsorbate": "Cl", "adsorbate_name": "chlorine atom", "adsorbate_formula": "Cl", "surface": "α-quartz SiO₂(10-10) with 7.6 vicinal silanols per nm²", "series": ["Adsorption of single atoms on α-quartz SiO₂(10-10) with 7.6 vicinal silanols per nm², changing the element", "Adsorption of Cl on hydroxylated SiO₂, changing its form and face"], "definition": "The energy of the slab with one adsorbate, less those of the relaxed clean slab and the free adsorbate, so that a negative one means binding. It has no zero-point, thermal or spin–orbit term.", "method": "Plane-wave PAW DFT, with a dipole correction and Gaussian smearing of 0.01 eV, extrapolated to none. r²SCAN+rVV10 relaxed the slabs at a cutoff of 570 eV with the Γ point. rev-vdW-DF2, RPBE-D3, HSE06-D3 and ωB97M-V are self-consistent single points on those structures, at 510 eV (570 for ωB97M-V). D3 is the dftd3 library's, with zero damping for RPBE and Becke–Johnson damping for HSE06. The free adsorbate is in a box, at Γ. The DFT code's cutoffs are the middle of a smooth edge, and its single points have its search for lower electronic states. Its runs with the adsorbate are spin-polarised, with the total moment held.", "slab": "The slab was cut from the bulk crystal, with six planes of Si. Its lowest layers are held at the bulk's places, and their cut bonds are capped with OH. Its top was annealed with the learned potential PET-MAD-S 1.6, and r²SCAN+rVV10 then chose among several forms. Its cell has 30 Si, 70 O and 20 H, and one adsorbate on one side, which is 0.76 per nm².", "search": "The learned potential PET-MAD with D3 proposed poses from 64 starts and 8 further moves. DFT took a few steps in 11 trials, and went on to relax 5. The search didn't look for reactions with the surface or for sites beneath it, which may lie lower. Starts were put in contact, so a barrier may lie between the gas and a structure here.", "known_errors": "Against 14 measured energies of small molecules on hydroxylated silica, r²SCAN+rVV10 failed our check. It missed them by 0.51 eV on average (95% of their mean), mostly binding too strongly, and changes between like cases by 0.30 eV (326%). The other methods' errors in the energies were 83% in rev-vdW-DF2, 78% in RPBE-D3, 101% in HSE06-D3 and 93% in ωB97M-V. All but one of those cases set a powder against the best site of a small patch of glass, which has deep hollows and strained Si. They leave out additions across a Si–O bond, by a rule made after the first results. On quartz, the one crystal, r²SCAN+rVV10's error was 5%. None of those adsorbates had Cl. In 76 adsorptions of molecules on silicon and, less often, its oxide and nitride, mostly weak ones, the mean differences from our values corrected to CCSD(T) were 8% (0.05 eV) for r²SCAN+rVV10, 10% for rev-vdW-DF2, 12% for ωB97M-V, 15% for RPBE-D3 and 17% for HSE06-D3. In 70 random cases, two searches that were at least as thorough as this one differed by over 0.05 eV in five (by up to 1.2 eV, or about 50%), and in a sixth only one of them found a minimum with the molecule whole. So a lower structure is missed in a few per cent or more. In 25 cases, 1.3 to 2 times the area moved the energy by 0.02 eV on average (1%), and 0.19 at most. In 27 cases on nine crystalline faces, a slab half as thick again moved it by 0.01 eV on average (1%) and 0.08 at most, but on rutile TiO₂(110) the thickness moved it by up to 0.3 eV (12%).", "adsorption_energy_eV": {"r²SCAN+rVV10": -0.47, "rev-vdW-DF2": -0.52, "RPBE-D3": -0.38, "HSE06-D3": -0.36, "ωB97M-V": -0.18}, "agreement": "The 5 functionals agree on the sign. They span 0.34 eV, or 72% of r²SCAN+rVV10's value.", "the_same_from_half_of_Cl2_eV": {"r²SCAN+rVV10": 0.84, "rev-vdW-DF2": 0.89, "RPBE-D3": 0.91, "HSE06-D3": 0.95, "ωB97M-V": 1.07}, "in_r²SCAN+rVV10": {"geometry": {"about": "A bond here is a distance within 0.4 Å of the sum of two covalent radii, or 0.3 Å with H, and a partial one within about 0.7 Å.", "binding": "It is near enough to the surface's O for a long or partial bond. It accepts 1 hydrogen bond.", "bonds_to_the_surface": {"adsorbate Cl to surface O (which had bonds to 1 H and 1 Si)": {"ang": [2.41]}}, "hydrogen_bonds_ang": [{"surface O–H···Cl": 2.05}], "height_of_its_lowest_Cl_over_the_outermost_O_ang": 1.79, "largest_move_in_the_slab_but_for_H_ang": {"O": 0.46}, "shortest_distance_to_its_periodic_images_ang": 11.12}, "parts_of_the_energy_eV": {"straining_the_slab": 0.2, "joining_the_two_in_those_shapes": -0.67}, "rVV10's_term_within_the_whole_eV": -0.11, "bader_charges_e": {"net_on_the_adsorbate's_atoms": -0.14, "at_its_closest_bonds_before_and_after": {"surface O (which had bonds to 1 H and 1 Si)": [-1.49, -1.36]}}, "shift_of_the_vacuum_level_on_adsorption_eV": 0.14, "moments_muB": {"free_adsorbate": 1.0, "clean_slab": 0.0, "slab_with_the_adsorbate": 1.0, "of_which_on_the_adsorbate_by_hirshfeld": 0.76}, "vibrations": {"about": "Harmonic and unscaled. The slab is fixed. Modes against the surface are rough, and those under 100 cm⁻¹ aren't listed.", "adsorbed_per_cm": [156, 126], "change_of_zero_point_energy_on_adsorption_eV": 0.02}, "other_relaxed_structures": [{"binding": "No atom of it is within bonding distance of the surface, and it has no ordinary hydrogen bond.", "energy_from_the_same_zero_eV": -0.4}], "structure": {"about": "In Å, from the slab's nearest atom, with z along the outward normal.", "cell_ang": [[11.121, 0.0, 0.0], [0.937, 11.766, 0.0], [0.0, 0.0, 26.0]], "adsorbate": ["Cl -1.49 0.35 1.36"], "nearest_atoms_of_the_slab": ["H 0.00 0.00 0.00", "O -3.10 -0.35 -0.28", "H -3.40 0.59 -0.38", "O 0.69 -0.27 -0.65", "O -3.81 2.15 -0.64", "Si -2.83 -1.22 -1.64", "O -1.82 -2.41 -1.29", "H 1.34 -1.76 -0.28", "O -1.58 2.84 -1.87", "O 0.91 2.27 -1.39"]}}, "orbital_levels_from_the_vacuum_eV": {"about": "A thin slab's edges differ from a thick crystal's, and may be those of either face. An empty level within 1.2 eV of the vacuum is left out.", "r²SCAN+rVV10": {"clean_slab_over_the_whole_zone": {"highest_filled": -8.49, "lowest_empty": -2.05}, "free_adsorbate": {"highest_filled": -8.41, "lowest_empty": -7.13}, "with_the_adsorbate_on_the_mesh": {"highest_filled": -8.19, "lowest_empty": -6.34, "shares_of_those_on_the_adsorbate": [0.9, 0.73]}}, "HSE06": {"clean_slab_over_the_whole_zone": {"highest_filled": -9.4, "lowest_empty": -1.85}, "free_adsorbate": {"highest_filled": -9.18, "lowest_empty": -6.64}, "with_the_adsorbate_on_the_mesh": {"highest_filled": -8.97, "lowest_empty": -5.89, "shares_of_those_on_the_adsorbate": [0.9, 0.76]}}}, "runs_below": "They are those on the slab with its adsorbate, and any that ran out of memory. The references' had like inputs, and are left out with their warnings. The first steps were stopped after six on purpose, which the DFT code can call a failure.", "run_times": ["search for poses with the learned potential PET-MAD-S 1.6.0 and D3 (121 atoms): 446 s on 16 vCPUs (Intel Xeon).", "r²SCAN+rVV10 first steps from several poses in the DFT code, 3 runs (121 atoms): 185 to 631 s each on 8 vCPUs (AMD EPYC).", "r²SCAN+rVV10 relaxation, 5 runs (121 atoms): 83 to 256 s each on 8 vCPUs (AMD EPYC).", "r²SCAN+rVV10 forces at displaced structures, for vibrations, in the DFT code (121 atoms): 249 s on 8 vCPUs (AMD EPYC).", "r²SCAN+rVV10 single point, 2 runs (121 atoms): 107 to 155 s each on 8 vCPUs (AMD EPYC).", "rev-vdW-DF2 and RPBE single points (121 atoms): 115 s on 8 vCPUs (AMD EPYC).", "HSE06 single point (121 atoms): 16 s on one H200.", "ωB97M-V single point (121 atoms): 47 s on one H200."]}